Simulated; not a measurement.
{"formula": "CrPd4Ag", "space_group": "Pmmm", "property": "magnetic ground state among collinear orders", "method": {"name": "r²SCAN", "program": "dft", "known_error": "On metals of V to Ni other than oxides and halides in our tests, it told rightly whether a magnet has a net moment or is an antiferromagnet in 82 of 96, made strong magnets' net moments 14% too large on average, and gave moments to 13 of 22 that have no magnetic order. Its competing phases and elements may have used any of our builds. Put on one zero, their energies agreed within 0.13 meV per atom in nine of ten, but about one magnetic run in fifty ended in another state."}, "notes": ["The moments are spins alone, and a site's is that within a sphere whose radius is about 0.4 of its atom's shortest bond.", "A label such as Pd1 counts that element's sites, in the structure's order.", "r²SCAN puts the magnetic metals Cr, Fe and Co too low in energy beside many of their compounds, so one that has been made can seem unstable, most of all where that element is among its competing phases.", "Plain r²SCAN's moments in the antiferromagnetic metals that we tested were about right where the measured ones are large, but 1 to 2 μB too high where those are about 2 μB or less. Plain r²SCAN also gives moments, small or large, to many metals that have no magnetic order."], "caution": "Some of these results are doubtful; see the notes after them.", "values": {"magnetic_order": "antiferromagnetic", "kind_of_order_is_decided_in_this_method": true, "net_moment_μB_per_formula_unit": 0.0, "site_moments_μB": {"Cr": [3.3, -3.3], "Pd1": [0.11, -0.11]}, "list_of_orders": [{"order": "the ground state's order (spins opposed in all of the Cr–Cr pairs at 2.83 Å, all at 3.83 Å and none at 8.42 Å)", "energy_meV_per_magnetic_atom": -221}, {"order": "spins opposed in all of the Cr–Cr pairs at 2.83 Å, all at 3.83 Å and all at 8.42 Å", "energy_meV_per_magnetic_atom": -211}, {"order": "spins opposed in all of the Cr–Cr pairs at 2.83 Å, none at 3.83 Å and all at 8.42 Å", "energy_meV_per_magnetic_atom": -206}, {"order": "spins opposed in all of the Cr–Cr pairs at 2.83 Å, none at 3.83 Å and none at 8.42 Å", "energy_meV_per_magnetic_atom": -191}, {"order": "parallel spins", "energy_meV_per_magnetic_atom": 0}]}, "structure": {"cell": {"a": 2.796, "b": 3.887, "c": 8.372}, "sites": [["Cr", "1a", 0, 0, 0], ["Pd", "2q", 0, 0, 0.3251], ["Pd", "2t", 0.5, 0.5, 0.1602], ["Ag", "1h", 0.5, 0.5, 0.5]], "relaxed_in": "r²SCAN", "starting_structure": "a calculated one from the Alexandria database"}, "ground_state": {"method": "r²SCAN", "program": "dft", "energy_above_hull_meV_per_atom": 32}, "notes_on_the_results": {"notes": ["By their coarse meshes of k-points, the list's energies can be several meV off.", "Spins are opposed in all of the Cr–Cr pairs at 2.80 Å and in all at 3.89 Å. The spins form alternating (110) layers, 2.3 Å apart.", "This is the lowest state found from ten collinear starts. The list's distances and energies, per Cr, are from rougher runs with fewer k-points, on the structure relaxed from parallel spins. With the two compared states relaxed and with the full k-points, this state lies 232 meV per Cr below parallel spins. The list leaves out further states, from −149 up."]}}